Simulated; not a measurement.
{"formula": "Cs2Ni2PdS4", "space_group": "Fmmm", "property": "band gap", "method": {"name": "HSE06, without phonons or spin–orbit coupling, but for the values that name the coupling", "program": "dft", "known_error": "In our tests on eight compounds of Cr, Fe, Co or Ni without moments, HSE06's gap was always wider than the measured one, by 0.5 to 2.3 eV, about as much as it lay above plain r²SCAN's."}, "notes": ["HSE06's band edges were sought on its k-mesh, at points where the ground state's bands lie at or near their edges, and where its own levels pointed to a narrower gap. So a place that symmetry doesn't fix is usually taken from those bands, and is only rough.", "Coordinates of k are in the reciprocal axes of the conventional cell."], "values": {"band_gap_eV": 2.29, "gap_type": "indirect", "valence_top_at": "near k = (0.69, 0, 0)", "conduction_bottom_at": "near k = (0.17, 0.61, 1)", "least_direct_gap_eV": 2.55, "least_direct_gap_at": "near k = (0.17, 0.61, 1)", "band_gap_with_spin_orbit_eV": 2.28}, "structure": {"cell": {"a": 5.914, "b": 10.462, "c": 14.082}, "sites": [["Cs", "8i", 0, 0, 0.3363], ["Ni", "8e", 0.25, 0.25, 0], ["Pd", "4a", 0, 0, 0], ["S", "16m", 0, 0.1768, 0.103]], "relaxed_in": "r²SCAN+rVV10", "starting_structure": "a calculated one from the Open Quantum Materials Database"}, "ground_state": {"method": "r²SCAN+rVV10", "program": "dft", "energy_above_hull_meV_per_atom": 4, "band_gap_eV": 1.24, "magnetic_order": "none"}, "notes_on_the_results": {"notes": ["At their nearest, the two edges' k-points lie 0.28 Å⁻¹ apart.", "The gap with spin–orbit coupling is HSE06's, less the 0.01 eV that the coupling takes from the gap in r²SCAN on this structure."]}, "run_times": {"this_property": ["HSE06 single point with band energies (9 atoms, 81 k-points, bands at 8 k-points): 37 s on 16 vCPUs (Intel Xeon).", "r²SCAN single point, 2 runs (9 atoms): 5 s (48 k-points) and 10 s (240 k-points) on 4 vCPUs (Intel Xeon).", "r²SCAN single point with band energies, 3 runs (9 atoms, 48 k-points): from 6 s (bands at 10 k-points) to 10 s (bands at 60 k-points) on 4 vCPUs (Intel Xeon), summing to 23 s.", "r²SCAN+SOC single point with band energies (9 atoms, 48 k-points, with a search for the band edges over many further k-points): 11 s on 16 vCPUs (Intel Xeon).", "Together these used 15 vCPU-minutes.", "Of these, the runs added for a study of the band edges with spin–orbit coupling (methods run: r²SCAN, r²SCAN+SOC) used 5.5 vCPU-minutes.", "A calculation may also rest on runs that weren't added for it."]}}